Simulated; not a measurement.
{"step": "CH3OH* → CH3* + OH*", "covered_by": "(MeCp)*, 3 in the cell, or 1.9 a nm²", "abbreviations": {"MeCp": "methylcyclopentadienyl, C6H7"}, "face": "Rh(111)", "about": "Part of a network of reactions for the thermal atomic layer deposition of Rh on itself. The slab was cut from the crystal at rev-vdW-DF2's lattice (a = 3.811 Å), and is 6.6 Å thick, with its lowest 50% of atoms held. In rev-vdW-DF2's tests of this slab with Cl, CO and an adatom, a finer k-mesh than the energies' moved an energy of adsorption by up to 0.01 eV (0.6%), a wider cell (where the site was the same) by 0.04 eV (2.1%), and more held layers by 0.06 eV (3.0%), where the percentages are of those energies' mean size. The clean slab has no moment in rev-vdW-DF2, but r²SCAN+rVV10 has a magnetic state that is 3 meV an atom lower, which isn't used.", "method": "Plane-wave PAW DFT in our DFT code. rev-vdW-DF2 made the structures and vibrations, from starts that learned potentials proposed, and r²SCAN+rVV10, optB88-vdW and RPBE are single points on those structures. optB88-vdW is close kin to rev-vdW-DF2, so their agreement shows little. RPBE has no dispersion, so it binds large fragments too weakly, to the slab and to each other. A star marks what is adsorbed. Energies are electronic, with no zero-point energy unless they say so. PET-MAD ran with D3 dispersion. The slab is Rh100, with its lowest 50 atoms held, in a cell of 1.57 nm² by 25 Å, with a dipole correction. Its k-mesh is 2×2 shifted for structures and 3×3 for energies, which are extrapolated from a Gaussian smearing of 0.2 eV. Each energy had a search for lower electronic states. rev-vdW-DF2's also tested for a magnet, and the other methods have spin only where it found one. In a bond or a structure the slab's atoms are marked (s) and the layer's (l), and z is from the slab's highest atom under the layer alone. Atoms count as bonded within 1.22 times the sum of their covalent radii plus 0.1 Å, and hollows of different stacking aren't told apart. Wavenumbers are with the slab held still, so by the reduced mass the stretch of a bond to one of its atoms is too low, by up to about half where that atom is much the lighter. The layer is held still too, so the stretch of a heavy atom's bond to one of its light atoms can be several times too low. The layer's copies are spectators, and whatever the equation names is added to them. Every structure has that same count, which stay whole on the slab but are arranged anew, and its energy is taken against the layer alone, as its own search arranged it, which needn't be the lowest way. What is added can squeeze the spectators into the rest of a small cell, which can cost more than on a wide face at this coverage. Only a metal atom that is added, bare or in a complex, may bond to spectators, and not if one of its ligands is their like. Any other bond to one counts as another species, and so as another step. Whether such a layer would form, or last at a process's temperature, isn't tested here. Each reactant and product is at its lowest found, in a cell of its own with the whole layer.", "the_layer_alone_in_rev-vdW-DF2": {"copies_by_their_bonds": {"C to 1 Rh (×5)": 3}}, "search": "The learned potential PET-MAD began 36 scans and 80 guesses with the bonds half made, tried tops in 144 further arrangements of the spectators, and refined the lowest. DFT tried 2 of its lowest paths, and a lower one may exist. Moves between sites, of the spectators too, are taken to be faster than the step.", "known_errors": ["Against 15 barriers of small molecules on Ru, Rh, Ir and NiAl, derived from measurements (three are those of functionals that match molecular beams, one of them RPBE), the mean absolute error was 0.41 eV (46% of the mean size) in rev-vdW-DF2, 0.50 (55%) in r²SCAN+rVV10, 0.35 (39%) in optB88-vdW and 0.16 (18%) in RPBE. On average rev-vdW-DF2 put the 7 from the gas 0.56 eV (77%) too low, the 5 splittings on the surface 0.29 eV (31%) too low and the 3 recombinations 0.28 eV (22%) too high. In rev-vdW-DF2, 29 differences between them of over 0.2 eV (0.87 on average) were 58% off, and 86% had the right sign. So rev-vdW-DF2 missed our pass mark (0.2 eV and 25%, with differences under 50% off and 85% right in sign). RPBE met it. Trends between faces are barely tested. No measured case had a halogen, a precursor or a large ligand, or was on Mo or a silicide.", "That check is of clean faces. Among spectators only two values were checked, water's binding among O on Ru and CO's barrier to burning among O on Rh (with 0.44 of a layer, against the measured 0.5), and the mean absolute error was 0.18 eV (20% of the mean size) in rev-vdW-DF2, 0.33 (37%) in r²SCAN+rVV10, 0.18 (21%) in optB88-vdW and 0.27 (30%) in RPBE. These are too few for a pass.", "A lower arrangement may exist. A fragment that is no step's reactant has seldom had such a start.", "Of 161 random states and tops on covered faces, a search twice as long from another seed found one lower by over 0.1 eV for 29 (18%), by 1.12 eV at most, and only a higher one for 25. It found one for 1 of the 2 that had none.", "In 14 random cases with no spin in the narrower cells, VASP's r²SCAN+rVV10 gave the saddles' heights over their two ends within 0.008 eV of this program's on average (1.0% of their mean size), and 0.04 eV at worst."], "outcome": "The top is a saddle that was converged on DFT's forces, with a negative curvature along its mode. DFT relaxations from its two sides gave the structures before and after it. Those could stop at 0.05 eV/Å, so either may be a shelf and no true minimum.", "top_above_the_reactants_eV": {"covered": {"rev-vdW-DF2": 1.95, "r²SCAN+rVV10": 1.97, "optB88-vdW": 1.96, "RPBE": 2.34, "range": "0.39 eV, 19% of their mean size (0.02 eV without RPBE)"}, "clean": {"rev-vdW-DF2": 1.83, "r²SCAN+rVV10": 1.92, "optB88-vdW": 1.83, "RPBE": 1.99}}, "top_above_the_free_molecule_eV": {"covered": {"rev-vdW-DF2": 1.44, "r²SCAN+rVV10": 1.38, "optB88-vdW": 1.37, "RPBE": 2.44, "range": "1.07 eV, 65% of their mean size (0.07 eV without RPBE)", "signs": "agree"}, "clean": {"rev-vdW-DF2": 1.17, "r²SCAN+rVV10": 1.1, "optB88-vdW": 1.13, "RPBE": 1.96}}, "top_above_the_products_eV": {"covered": {"rev-vdW-DF2": 2.17, "r²SCAN+rVV10": 2.37, "optB88-vdW": 2.2, "RPBE": 2.3, "range": "0.20 eV, 9% of their mean size (0.20 eV without RPBE)"}, "clean": {"rev-vdW-DF2": 2.03, "r²SCAN+rVV10": 2.35, "optB88-vdW": 1.91, "RPBE": 1.76}}, "reaction_energy_eV": {"covered": {"rev-vdW-DF2": -0.22, "r²SCAN+rVV10": -0.4, "optB88-vdW": -0.24, "RPBE": 0.03, "range": "0.43 eV, 193% of their mean size (0.18 eV without RPBE)", "signs": "too near zero to tell"}, "clean": {"rev-vdW-DF2": -0.21, "r²SCAN+rVV10": -0.43, "optB88-vdW": -0.08, "RPBE": 0.23}}, "rise_of_the_top_from_the_clean_face_eV": {"rev-vdW-DF2": 0.27, "r²SCAN+rVV10": 0.28, "optB88-vdW": 0.24, "RPBE": 0.47, "range": "0.23 eV, 73% of their mean size (0.04 eV without RPBE)", "signs": "agree"}, "rates": {"about": "By transition-state theory, at kT/h over the highest in free energy of the top and the two sides, with no tunnelling, diffusion or count of equivalent paths. Where two fragments meet, a constant is per site, and is to be multiplied by both coverages. The adsorbate's atoms vibrate harmonically on a rigid slab, with imaginary modes and those under 50 cm⁻¹ raised to that, which understates the entropy of what is loosely bound. They leave out the layer's own vibrations and the entropy of its arrangements.", "°C": [200, 300, 400], "forward": {"rev-vdW-DF2_zero_point_change_to_the_top_eV": -0.1, "rev-vdW-DF2_prefactor_over_the_top_at_300_°C_per_s": "3.6e+11", "log10_rate_constant_per_s": {"rev-vdW-DF2": [-8.2, -4.7, -2.2], "r²SCAN+rVV10": [-8.4, -4.9, -2.4], "optB88-vdW": [-8.3, -4.8, -2.3], "RPBE": [-12.3, -8.1, -5.1], "range": [4.1, 3.4, 2.9], "range_without_RPBE": [0.2, 0.2, 0.2]}}, "backward": {"rev-vdW-DF2_zero_point_change_to_the_top_eV": -0.02, "rev-vdW-DF2_prefactor_over_the_top_at_300_°C_per_s": "1.1e+13", "log10_rate_constant_per_s": {"rev-vdW-DF2": [-10.0, -5.9, -3.1], "r²SCAN+rVV10": [-12.0, -7.6, -4.5], "optB88-vdW": [-10.3, -6.2, -3.3], "RPBE": [-11.4, -7.1, -4.1], "range": [2.0, 1.7, 1.4], "range_without_RPBE": [2.0, 1.7, 1.4]}}, "from_the_gas": {"about": "Of an ideal gas that is trapped at every collision, and then either leaves or takes this step, on 15 sites a nm². It assumes a free way to where the path begins, which may be a ready hole in the layer, so the real chance may be orders of magnitude lower.", "collisions_per_site_and_s_at_10_Pa": [14000.0, 13000.0, 12000.0], "log10_chance_per_collision_if_the_way_in_is_free": {"rev-vdW-DF2": [-18.1, -15.4, -13.5], "r²SCAN+rVV10": [-17.5, -14.9, -13.0], "optB88-vdW": [-17.4, -14.8, -13.0], "RPBE": [-28.7, -24.2, -20.9], "range": [11.3, 9.4, 7.9], "range_without_RPBE": [0.7, 0.6, 0.5]}}}, "in_rev-vdW-DF2": {"apart": {"CH3OH*": "no bond to the slab", "CH3*": "C to 1 Rh", "OH*": "O to 2 Rh"}, "along_the_path": {"before": {"eV_against_the_top_on_the_structures_mesh": -1.92, "parting_C1–O5_Å": 1.44, "bonded": "no bond to the slab"}, "top": {"eV_against_the_top_on_the_structures_mesh": 0.0, "parting_C1–O5_Å": 1.96, "bonded": "O to 1 Rh"}, "after": {"eV_against_the_top_on_the_structures_mesh": -2.05, "parting_C1–O5_Å": 3.69, "bonded": "C to 2 Rh; H to 1 Rh; O to 2 Rh"}}, "at_the_top": {"bonds_to_the_slab_Å": {"O5–Rh(s)": [2.17]}, "own_bonds_Å": {"C1–H2": 1.09, "C1–H3": 1.09, "C1–H4": 1.1, "O5–H6": 0.99}, "bader_charge_e": -0.23, "bader_charges_e": {"C1": 0.01, "H2": 0.05, "H3": 0.05, "H4": 0.06, "O5": -0.91, "H6": 0.52}, "work_function_eV": {"the_layer_alone": 3.85, "with_it": 3.77}, "wavenumbers_cm-1": "596i 80 126 147 170 180 303 624 660 792 865 1075 1357 1359 2859 3067 3145 3354", "to_the_nearest_spectators_Å": ["H2–H(l) 2.19", "H6–H(l) 2.92", "O5–H(l) 3.49"], "structure_Å": "C1 0.00 0.00 2.47; H2 -0.59 0.53 3.22; H3 0.99 -0.33 2.78; H4 -0.55 -0.78 1.91; O5 0.58 1.73 1.75; H6 1.54 1.52 1.80; Rh(s) -0.04 0.63 -0.02; H(l) -2.03 1.91 2.30; H(l) 2.66 4.14 2.46; H(l) 0.24 5.13 2.45"}}, "notes": ["CH3OH* is bound differently on the clean face (O to 1 Rh), so the two faces' values are of unlike states.", "Some of the clean face's values are from a cell of another width."], "run_times": ["a search for a fragment's layers with the learned potential PET-MAD (191 atoms): 3,828 s on 16 vCPUs (AMD EPYC).", "anneals by molecular dynamics, and relaxations with a learned potential, and not DFT (139 atoms): 109 s on one shared H100.", "relaxations with a learned potential, and not DFT (139 atoms): 2 s on one shared H100.", "rev-vdW-DF2 relaxation of a slab in our DFT code, 4 runs (139 atoms): 261 to 433 s each on 16 vCPUs (AMD EPYC).", "a run of our DFT code that needed more memory (139 atoms): 1,418 s on 16 vCPUs (AMD EPYC).", "rev-vdW-DF2 single point on a slab in our DFT code, with a search for lower electronic states (139 atoms): 635 s on 32 vCPUs (AMD EPYC).", "a search for a fragment's poses with the learned potential PET-MAD (106 atoms): 303 s on 16 vCPUs (AMD EPYC).", "a search for a step's saddles with the learned potential PET-MAD, 2 runs (106 to 145 atoms): 2,370 to 7,498 s each on 16 vCPUs (AMD EPYC).", "a search for a fragment's poses among spectators with the learned potential PET-MAD (145 atoms): 630 s on 16 vCPUs (AMD EPYC).", "rev-vdW-DF2 search for a saddle and its ends in our DFT code, with the learned potential PET-MAD choosing the steps (145 atoms): 1,925 s on 16 vCPUs (AMD EPYC).", "rev-vdW-DF2 single point on a slab in our DFT code, with a search for lower electronic states, 3 runs (139 to 145 atoms): 92 to 1,787 s each on 16 vCPUs (AMD EPYC, Intel Xeon).", "r²SCAN+rVV10 single point on a slab in our DFT code, with a search for lower electronic states, 2 runs (139 to 145 atoms): 841 to 1,041 s each on 16 vCPUs (Intel Xeon).", "optB88-vdW single point on a slab in our DFT code, with a search for lower electronic states, 2 runs (139 to 145 atoms): 264 to 456 s each on 16 vCPUs (Intel Xeon).", "RPBE single point on a slab in our DFT code, with a search for lower electronic states, 2 runs (139 to 145 atoms): 98 to 117 s each on 16 vCPUs (AMD EPYC).", "rev-vdW-DF2 force constants of an adsorbate by finite differences in our DFT code (145 atoms): 2,822 s on 16 vCPUs (Intel Xeon)."]}